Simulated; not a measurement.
{"formula": "NaAc4Co3O12", "space_group": "Im-3", "property": "magnetic ground state among collinear orders", "method": {"name": "r²SCAN+U (U = 2.3 eV on Co)", "program": "dft", "known_error": "On oxides and halides with a U in our tests, it told rightly whether a magnet has a net moment or is an antiferromagnet in 158 of 184, missed measured ordered moments by 0.3 μB on average, and gave an order to 10 of 11 that really have none."}, "notes": ["The moments are spins alone, and a site's is that within a sphere whose radius is about 0.4 of its atom's shortest bond.", "A label such as O2 counts that element's sites, in the structure's order.", "The values with spin–orbit coupling rest on a further run, with no atom moved and the spins started along c. All the others leave it out.", "The polarisation is averaged over about 0.1 eV.", "Moments that are too large can reverse the polarisation's sign, as they do in iron.", "With a U, an order of the d orbitals can distort a crystal far more than it really does."], "caution": "Some of these results are doubtful; see the notes after them.", "structure": {"cell": {"a": 7.866}, "sites": [["Na", "2a", 0, 0, 0], ["Co", "6b", 0, 0.5, 0.5], ["Ac", "8c", 0.25, 0.25, 0.25], ["O", "12d", 0.2705, 0, 0], ["O", "12e", 0.2467, 0, 0.5]], "relaxed_in": "r²SCAN+U (U = 2.3 eV on Co)", "starting_structure": "a calculated one from the Alexandria database"}, "values": {"magnetic_order": "ferromagnetic", "kind_of_order_is_decided_in_this_method": true, "net_moment_μB_per_formula_unit": 4.0, "magnetisation_T": 0.19, "site_moments_μB": {"Co": 1.42, "O2": -0.11}, "spin_polarisation_at_fermi_level_percent": 42, "with_spin_orbit": {"sizes_of_spin_moments_μB": {"Co": 1.46}, "net_spin_moment_μB_per_formula_unit": 4.24}, "without_it_on_the_same_k_points": {"sizes_of_spin_moments_μB": {"Co": 1.46}, "net_spin_moment_μB_per_formula_unit": 4.22}, "list_of_orders": [{"order": "parallel spins", "energy_meV_per_magnetic_atom": 0}, {"order": "spins opposed in 1/6 of the Co–Co pairs at 3.93 Å and 1/3 at 5.56 Å", "energy_meV_per_magnetic_atom": 39}, {"order": "spins opposed in 1/3 of the Co–Co pairs at 3.93 Å and 2/3 at 5.56 Å", "energy_meV_per_magnetic_atom": 56}, {"order": "spins opposed in 1/3 of the Co–Co pairs at 3.93 Å and half at 5.56 Å", "energy_meV_per_magnetic_atom": 88}, {"order": "spins opposed in all of the Co–Co pairs at 3.93 Å and none at 5.56 Å", "energy_meV_per_magnetic_atom": 221}]}, "ground_state": {"method": "r²SCAN+U", "program": "dft", "energy_above_hull_meV_per_atom": 22}, "notes_on_the_results": {"notes": ["By their coarse meshes of k-points, the list's energies can be several meV off.", "The crystal's structure is within 0.1 Å of space group Im-3m.", "The crystal's relaxation began in space group Im-3m with 20 atoms in the primitive cell, and didn't keep that symmetry.", "The pairs that O bridges at over 140° are Co–O–Co at 3.93 Å (180°).", "This is the lowest state found from 11 collinear starts. The list's distances and energies, per Co, are from rougher runs with fewer k-points, on the structure relaxed from parallel spins. With the two compared states relaxed and with the full k-points, the best other state of short period (spins opposed in 1/3 of the pairs at 3.93 Å and 2/3 at 5.56 Å) lies 48 meV per Co higher. An order that turns over less often, as with two layers up and two down, or unevenly, as with one spin in four, lies closer to parallel spins, at +39 meV per Co in the rougher runs, but isn't counted as the best other state. The list leaves out further states, from +120 up.", "The electrons with a U may settle in several states, and this is the lowest that a search found in this cell. The orbitals with a U have less symmetry than the starting structure, and the atoms were free to follow. A run that starts from free atoms' orbitals, with high parallel spins, ends instead in another metallic state with moments of 2.6 μB. That lies 28 meV per atom above the lowest state that a search of the orbitals finds, with both on a starting guess that a learned potential had relaxed and DFT hadn't.", "The minority spin has a gap of 1.92 eV, with the Fermi level within 0.05 eV of its lower edge.", "The crystal comes out as a metal with its U, which suits insulators: a U favours moments, and an order of charges or orbitals that would open a gap can be missed."]}}